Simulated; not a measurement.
{"formula": "Fe2GaO4", "space_group": "C2/c", "property": "magnetic ground state among collinear orders", "method": {"name": "r²SCAN+U (U = 2.5 eV on Fe)", "program": "dft", "known_error": "On oxides and halides with a U in our tests, it told rightly whether a magnet has a net moment or is an antiferromagnet in 158 of 184, missed measured ordered moments by 0.3 μB on average, and gave an order to 10 of 11 that really have none. Its competing phases and elements may have used any of our builds. Put on one zero, their energies agreed within 0.13 meV per atom in nine of ten, but about one magnetic run in fifty ended in another state."}, "notes": ["The moments are spins alone, and a site's is that within a sphere whose radius is about 0.4 of its atom's shortest bond.", "A label such as Fe1 counts that element's sites, in the structure's order.", "In our tests on oxides, the gap in r²SCAN with a U missed measured ones by 0.5 eV on average, and was about as often too wide as too narrow.", "With a U, an order of the d orbitals can distort a crystal far more than it really does."], "caution": "Some of these results are doubtful; see the notes after them.", "structure": {"cell": {"a": 8.363, "b": 8.454, "c": 5.87, "beta": 134.17}, "sites": [["Fe", "4a", 0, 0, 0], ["Fe", "4c", 0.25, 0.25, 0], ["Ga", "4e", 0, 0.3821, 0.25], ["O", "8f", 0.0007, 0.2532, 0.5115], ["O", "8f", 0.2478, 0.0099, 0.0019]], "relaxed_in": "r²SCAN+U (U = 2.5 eV on Fe)", "starting_structure": "a calculated one from the Open Quantum Materials Database"}, "values": {"magnetic_order": "antiferromagnetic", "kind_of_order_is_decided_in_this_method": true, "net_moment_μB_per_formula_unit": 0.0, "site_moments_μB": {"Fe1": [3.5, -3.5], "Fe2": [3.99, -3.99], "O1": [0.2, -0.2, 0.04, -0.04], "O2": [0.16, -0.16, 0.08, -0.08]}, "list_of_orders": [{"order": "the ground state's order (spins opposed in half of the Fe1–Fe1 pairs at 2.94 Å, half of the Fe2–Fe2 pairs at 3.00 Å and half at 5.15 Å)", "energy_meV_per_magnetic_atom": -2.5}, {"order": "spins opposed in half of the Fe1–Fe1 pairs at 2.94 Å, none of the Fe2–Fe2 pairs at 3.00 Å and half at 5.15 Å", "energy_meV_per_magnetic_atom": -0.4}, {"order": "parallel spins", "energy_meV_per_magnetic_atom": 0}, {"order": "spins opposed in all of the Fe1–Fe1 pairs at 2.94 Å, none of the Fe2–Fe2 pairs at 3.00 Å and all at 5.15 Å", "energy_meV_per_magnetic_atom": 6.0}]}, "measured": ["Measured on Fe2GaO4 (spinel, Fd-3m): saturation moment per atom 0.679 μB (quenched)."], "ground_state": {"method": "r²SCAN+U", "program": "dft", "energy_above_hull_meV_per_atom": 15}, "notes_on_the_results": {"notes": ["By their coarse meshes of k-points, the list's energies can be several meV off.", "The crystal's structure is within 0.1 Å of space group Imma.", "The crystal's relaxation began in space group Fd-3m with 14 atoms in the primitive cell, and didn't keep that symmetry.", "Spins are opposed in all of the Fe1–Fe1 pairs at 2.92 Å and in none at 2.95 Å.", "This is the lowest state found from 13 collinear starts. The list's distances and energies, per Fe, are from rougher runs with fewer k-points, on the structure relaxed from parallel spins. With the two compared states relaxed and with the full k-points, this state lies 5.2 meV per Fe below parallel spins. The list leaves out further states, from +7.9 up.", "The electrons with a U may settle in several states, and this is the lowest that a search found in this cell. The orbitals with a U have less symmetry than the starting structure, and the atoms were free to follow. A run that starts from free atoms' orbitals, with high parallel spins, ends instead in a metal. That lies 5 meV per atom above the lowest state that a search of the orbitals finds, with both on a starting guess that a learned potential had relaxed and DFT hadn't."]}}